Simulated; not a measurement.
{"formula": "Tl2Mn2VSe4", "space_group": "C2/m", "property": "band gap", "method": {"name": "HSE06, without phonons or spin–orbit coupling, but for the values that name the coupling", "program": "dft", "known_error": "In our tests on 44 magnetic insulators of 3d metals, HSE06 missed the measured gap, mostly an edge of absorption, by 0.7 eV on average, and was usually too wide."}, "notes": ["Whether the gap is direct is judged in the zone of the magnetic cell, which is twice as large as the crystal's primitive cell and folds its bands.", "HSE06 can open a false gap in a magnetic chalcogenide, pnictide or intermetallic compound of V, Cr, Fe, Co or Ni that is really a metal, or make a real gap far too wide: in one of our tests three times the measured one.", "That is with the moments along c, and is only an estimate, since a magnet's band edges may be other states in the two methods.", "The remaining notes are on the crystal's structure and ground state.", "r²SCAN can choose the wrong magnetic order, or give one to a crystal that really has none."], "caution": "The crystal's structure or ground state is in some doubt; see the notes after the results.", "structure": {"cell": {"a": 14.696, "b": 4.008, "c": 7.805, "beta": 107.26}, "sites": [["Tl", "4i", 0.1251, 0, 0.5447], ["Mn", "4i", 0.3289, 0, 0.0295], ["V", "2a", 0, 0, 0], ["Se", "4i", 0.1949, 0, 0.174], ["Se", "4i", 0.4914, 0, 0.2284]], "relaxed_in": "r²SCAN", "starting_structure": "a calculated one from the Alexandria database"}, "values": {"band_gap_eV": 1.71, "gap_type": "indirect", "least_direct_gap_eV": 2.22, "band_gap_with_spin_orbit_eV": 1.54}, "ground_state": {"method": "r²SCAN", "program": "dft", "energy_above_hull_meV_per_atom": 16, "band_gap_eV": 1.11, "band_gap_with_spin_orbit_eV": 0.94, "magnetic_order": "antiferromagnetic"}, "notes_on_the_results": {"notes": ["The gap with spin–orbit coupling is HSE06's, less the 0.17 eV that the coupling takes from the gap in r²SCAN on this structure.", "The remaining notes are on the crystal's structure and ground state.", "The ground state's band edges weren't searched for again with spin–orbit coupling, so its gap with that may be too wide."]}, "run_times": {"this_property": ["HSE06 single point with band energies (18 atoms, 24 k-points, bands at 4 k-points, spin-polarised): 68 s on 16 vCPUs (AMD EPYC)."]}}